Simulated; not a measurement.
{"formula": "Ca2FeIr3Si4", "space_group": "P-4m2", "property": "magnetocrystalline anisotropy and orbital moments", "method": {"name": "r²SCAN with spin–orbit coupling, in the projected form, by second variation, summed by tetrahedra", "program": "dft", "known_error": "On 20 ferromagnetic metals in our tests, given their measured structures and orders, it had the measured easy direction for 16 and the anisotropy constant within a factor of two for 10, but another order can reverse its sign. r²SCAN has no unique form for spins that can tilt. On 60 random magnets with small cells, in the DFT code but with smearing, older PAW data and coarser k-meshes, the spin–orbit part in its multicollinear form, which we trust less, differed from the projected form's by a median of 21%, and had the other sign for 6. In the projected form, second variation came within 10% of self-consistent runs for 56 of the 58 of those that had both."}, "notes": ["In the calculated order, spins are opposed in half of the Fe–Fe pairs at 4.08 Å and in all at 5.76 Å. The real crystal's pattern can be another.", "With so heavy an element, second variation can be a third off a self-consistent result.", "The anisotropy is for 0 K, and includes the dipolar energy. We haven't tested the orbital moments against measurements.", "An element's sites are numbered as they come in the structure.", "The remaining notes are on the crystal's structure and ground state.", "r²SCAN puts the magnetic metals Cr, Fe and Co too low in energy beside many of their compounds, so one that has been made can seem unstable, most of all where that element is among its competing phases.", "r²SCAN can give a metal moments that are too large, or that the real one lacks, and can choose the wrong order."], "caution": "The crystal's structure or ground state is in some doubt; see the notes after the results.", "structure": {"cell": {"a": 4.076, "c": 9.97}, "sites": [["Ca", "2g", 0, 0.5, 0.2486], ["Fe", "1a", 0, 0, 0], ["Ir", "1b", 0.5, 0.5, 0], ["Ir", "2g", 0, 0.5, 0.6285], ["Si", "1c", 0.5, 0.5, 0.5], ["Si", "1d", 0, 0, 0.5], ["Si", "2g", 0, 0.5, 0.8756]], "relaxed_in": "r²SCAN", "starting_structure": "a calculated one from the Alexandria database"}, "values": {"anisotropy_constant_MJ_per_m3": 0.54, "anisotropy_energy_meV_per_magnetic_atom": 0.55, "easy_axis": "b", "hard_axis": "c", "direction_is_clear_of_the_k_point_error": true, "orbital_moments_μB": {"spins along b": {"Fe": 0.081, "Ir2": 0.002, "Si3": -0.003}, "spins along a": {"Fe": 0.093, "Ir2": 0.014, "Si3": -0.002}}}, "ground_state": {"method": "r²SCAN", "program": "dft", "energy_above_hull_meV_per_atom": 81, "magnetic_order": "antiferromagnetic"}, "notes_on_the_results": {"notes": ["Spin–orbit coupling is added to the collinear state by second variation. In r²SCAN the spin moments within atomic spheres are Fe ±2.08; Ir2 ±0.04 and 0.00; Si3 ±0.06 and 0.00 μB.", "The easiest direction is b. Spins along a cost 0.55 meV per magnetic atom more, and along c, the hardest, 1.02. The barrier between the first two is K = 0.54 MJ/m³, to within about 0.20 from the k-points and how they are summed. The order has less symmetry than the crystal, and this is for the domain whose spins are reversed by the shortest step along b and kept by that along a.", "In meV per magnetic atom, the energy along a less that along b is made of +0.164 from spin–orbit coupling in second variation with smearing, +0.405 from removing the smearing and −0.015 from the dipolar fields between the atoms (without a sample's shape). Half the change in each element's spin–orbit energy is Ca −0.006, Fe +0.202, Ir −0.012, Si +0.025. That splits what two elements cause together equally between them, and would add up to the first part if second order were exact. The shares leave out what removing the smearing adds, so they are at best a rough guide to which element causes the anisotropy.", "Orbital moments are means over a site's atoms, projected on orthogonalised (Löwdin) atomic orbitals, in second variation, and positive where parallel to the atom's spin.", "The dipolar part is summed over the spin density of the run without spin–orbit coupling. It leaves out each atom's field on itself, taking an atom to be all the points that lie nearest to it.", "In its projected form, r²SCAN sees the spin density only along the direction that is being tested, so a tilt of the spins away from that direction has no exchange field.", "The finest k-mesh has 4,374 points. The directions' energies are summed on it by tetrahedra, which have no smearing but converge more slowly with the k-mesh. The density, the spin and orbital moments and the elements' shares have a Gaussian smearing of 0.1 eV. The PAW data and the cutoff, of 627 eV, are the defaults of the DFT code.", "The remaining notes are on the crystal's structure and ground state.", "In its magnetic order, a distortion strains the crystal by up to 0.6% and shifts atoms by up to 0.02 Å, which is averaged out in the structure that is given."]}, "run_times": {"this_property": ["r²SCAN single point (20 atoms, 162 k-points, spin-polarised): 89 s on 8 vCPUs (Intel Xeon).", "NumPy and SciPy, dipolar sum over the spin density: 12 s on 8 vCPUs (Intel Xeon).", "r²SCAN single point with force-theorem magnetic anisotropy, continued from the converged state, 2 runs (20 atoms, 162 k-points, spin-polarised): 14 min (1,296-point k-mesh for the non-self-consistent bands) and 32 min (4,374-point k-mesh for the non-self-consistent bands) on 8 vCPUs (Intel Xeon).", "Together these used 6.3 vCPU-hours."]}}